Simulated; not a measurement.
{"formula": "TlRuSbO6", "space_group": "P312", "property": "band gap", "method": {"name": "HSE06, without phonons or spin–orbit coupling", "program": "dft", "known_error": "In our one test on a magnet of a 4d or 5d metal HSE06's gap was about 2 eV wider than the measured one, and in 44 magnetic insulators of 3d metals it missed by 0.7 eV on average."}, "notes": ["The least direct gap is taken within one spin.", "Spin–orbit coupling, which is left out, may narrow or close this gap.", "In our tests on 202 insulators with thallium, it took 0.15 eV off the gap in the median, and up to 1.0.", "HSE06's band edges were sought on its k-mesh, at points where the ground state's bands lie at or near their edges, and where its own levels pointed to a narrower gap. So a place that symmetry doesn't fix is usually taken from those bands, and is only rough.", "HSE06 with spin–orbit coupling isn't set up here for magnets.", "Coordinates of k are in the reciprocal axes of the conventional cell.", "The remaining notes are on the crystal's structure and ground state.", "Without a U, r²SCAN can turn an insulating oxide or halide with moments into a metal.", "The magnetic orders were compared without spin–orbit coupling, which is strong on Ru, and can change which is lowest.", "r²SCAN can give a metal moments that are too large, or that the real one lacks, and can choose the wrong order."], "caution": "Some of these results are doubtful; see the notes after them.", "structure": {"cell": {"a": 5.253, "c": 4.755}, "sites": [["Tl", "1a", 0, 0, 0], ["Ru", "1d", "1/3", "2/3", 0.5], ["Sb", "1f", "2/3", "1/3", 0.5], ["O", "6l", 0.0027, 0.3669, 0.7257]], "relaxed_in": "r²SCAN", "starting_structure": "a calculated one from the Alexandria database"}, "values": {"band_gap_eV": 0.7, "gap_type": "between opposite spins", "valence_top_at": "near k = (0.44, −0.22, 0.16)", "conduction_bottom_at": "Γ", "least_direct_gap_eV": 0.86, "least_direct_gap_at": "Γ", "band_gap_with_spin_orbit_eV": null}, "ground_state": {"method": "r²SCAN", "program": "dft", "energy_above_hull_meV_per_atom": 49, "band_gap_eV": 0.0, "band_gap_with_spin_orbit_eV": 0.0, "magnetic_order": "ferromagnetic"}, "notes_on_the_results": {"notes": ["The valence top is in the minority spin, and the conduction bottom in the other.", "HSE06 can hold up moments and open a false gap in a compound of a 4d or 5d metal that is really a metal, as many ruthenates and molybdates are.", "The structure was relaxed as a metal's, since r²SCAN leaves it no gap.", "The remaining notes are on the crystal's structure and ground state.", "A distortion to a lower symmetry strains the crystal by up to 0.5% and shifts atoms by up to 0.01 Å, which is averaged out in the structure that is given."]}, "run_times": {"this_property": ["HSE06 single point with band energies, 3 runs (9 atoms, 135 k-points, spin-polarised): from 1.9 min (bands at 10 k-points) to 1.9 min (bands at 5 k-points) on 16 vCPUs (Intel Xeon), summing to 5.7 min.", "PBEsol+U single point, 6 runs (9 atoms, 3×3×3 k-mesh, spin-polarised): 9 to 12 s each on 4 vCPUs (Intel Xeon), summing to 59 s.", "PBEsol+U search for the lowest filling of the orbitals (9 atoms, 3×3×3 k-mesh, spin-polarised, light settings): 33 s on 4 vCPUs (Intel Xeon).", "Together these used 97 vCPU-minutes."]}}